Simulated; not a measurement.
{"formula": "Y3Ga3Si", "space_group": "Imm2", "property": "Bader charges", "method": {"name": "r²SCAN, with Bader's analysis of the density", "program": "our DFT code", "known_error": "In our tests on over 100 crystals, our DFT code's and VASP's mean charges of an element differed by 0.01 e in the median, and by about 0.3 e at most, in perchlorates, where our DFT code's match a calculation with all the electrons."}, "notes": ["Sites are numbered by element in the order of the structure's list, and are given only where an element's atoms differ by 0.05 e or more.", "A Bader charge is not an oxidation state: in a salt it's usually smaller, and in an alloy it also counts how the atoms share the space.", "Our own script averages the atoms' charges, and gives any maximum of the density on a bond between two like atoms of a non-metal or metalloid to those atoms.", "Electrons between the atoms, as in an electride, count as an atom's unless the density has a maximum there."], "caution": "The crystal's structure or ground state is in some doubt; see the notes after the results.", "structure": {"cell": {"a": 4.044, "b": 4.23, "c": 18.057}, "sites": [["Y", "2a", 0, 0, 0], ["Y", "2a", 0, 0, 0.3692], ["Y", "2b", 0, 0.5, 0.6819], ["Ga", "2a", 0, 0, 0.5396], ["Ga", "2a", 0, 0, 0.8285], ["Ga", "2b", 0, 0.5, 0.25], ["Si", "2b", 0, 0.5, 0.1181]], "relaxed_in": "r²SCAN", "starting_structure": "a calculated one from the Alexandria database"}, "values": {"mean_charges_e": {"Y": 1.56, "Ga": -1.17, "Si": -1.18}, "charges_of_unlike_sites_e": {"Y1": 1.51, "Y2": 1.53, "Y3": 1.65, "Ga1": -1.23, "Ga2": -1.37, "Ga3": -0.91}, "mean_basin_volumes_Å3": {"Y": 17.5, "Ga": 25.9, "Si": 24.2}}, "ground_state": {"method": "r²SCAN", "program": "our DFT code", "energy_above_hull_meV_per_atom": 33, "magnetic_order": "ferromagnetic", "kind_of_order_is_decided_in_this_method": false}, "notes_on_the_results": {"notes": ["The remaining notes are on the crystal's structure and ground state.", "The magnetic order is undecided, since a rougher run with opposed spins, which are slight within the atomic spheres, ended near or below parallel spins and wasn't followed up. DFT often gives a metal weak moments that the real one lacks, so this one's may not be real."]}, "run_times": {"this_property": ["Our DFT code, r²SCAN single point with Bader charges (7 atoms, 576 k-points, spin-polarised): 37 s on 16 vCPUs (AMD EPYC)."]}}